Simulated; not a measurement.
{"formula": "CaYAl3O7", "space_group": "Cmm2", "property": "electric field gradients and quadrupole couplings", "method": {"name": "r²SCAN", "program": "dft", "known_error": "In our tests on 74 crystals, 83 quadrupole couplings of various elements lay typically 10% from the measured ones, and within 25% four times in five, though small ones can be far off."}, "notes": ["The gradients are for atoms at rest. Vzz is the tensor's principal value of largest size. A coupling is the size of eQVzz/h, for the isotope's tabulated quadrupole moment Q (Stone, IAEA, INDC(NDS)-0833, 2021). A site's number counts its element's sites in the structure's order.", "The remaining notes are on the crystal's structure and ground state.", "The gap in r²SCAN is typically 20 to 30% too narrow, by our tests."], "caution": "Some of these results are doubtful; see the notes after them.", "structure": {"cell": {"a": 10.866, "b": 10.878, "c": 5.042}, "sites": [["Ca", "4e", 0, 0.1599, 0], ["Y", "4d", 0.3391, 0, 0.0316], ["Al", "4c", 0.25, 0.25, 0.516], ["Al", "4d", 0.146, 0, 0.4729], ["Al", "4e", 0, 0.3562, 0.5596], ["O", "2a", 0, 0, 0.3347], ["O", "2b", 0, 0.5, 0.7177], ["O", "4d", 0.1529, 0, 0.8146], ["O", "4e", 0, 0.3688, 0.2163], ["O", "8f", 0.1248, 0.2863, 0.7169], ["O", "8f", 0.2214, 0.1225, 0.3118]], "relaxed_in": "r²SCAN", "starting_structure": "a calculated one from the Alexandria database"}, "values": {"sites": {"Ca": {"Vzz_1e21_V_per_m2": -3.67, "asymmetry": 0.38, "isotope": "43Ca", "quadrupole_coupling_size_MHz": 3.62, "highest_NQR_line_MHz": 0.764}, "Y": {"Vzz_1e21_V_per_m2": -12.1, "asymmetry": 0.21}, "Al1": {"Vzz_1e21_V_per_m2": -0.69, "asymmetry": 0.83, "Vzz_axis": "at 43° to its shortest bond (to O)", "isotope": "27Al", "quadrupole_coupling_size_MHz": 2.44, "highest_NQR_line_MHz": 0.664}, "Al2": {"Vzz_1e21_V_per_m2": -2.04, "asymmetry": 0.51, "Vzz_axis": "towards a neighbouring O", "isotope": "27Al", "quadrupole_coupling_size_MHz": 7.24, "highest_NQR_line_MHz": 2.08}, "Al3": {"Vzz_1e21_V_per_m2": -2.04, "asymmetry": 0.61, "Vzz_axis": "towards a neighbouring O", "isotope": "27Al", "quadrupole_coupling_size_MHz": 7.24, "highest_NQR_line_MHz": 2.04}, "O1": {"Vzz_1e21_V_per_m2": 0.83, "asymmetry": 0.51, "isotope": "17O", "quadrupole_coupling_size_MHz": 0.513, "highest_NQR_line_MHz": 0.147}, "O2": {"Vzz_1e21_V_per_m2": 0.36, "asymmetry": 0.11, "isotope": "17O", "quadrupole_coupling_size_MHz": 0.222, "highest_NQR_line_MHz": 0.067}, "O3": {"Vzz_1e21_V_per_m2": -1.44, "asymmetry": 0.29, "isotope": "17O", "quadrupole_coupling_size_MHz": 0.888, "highest_NQR_line_MHz": 0.262}, "O4": {"Vzz_1e21_V_per_m2": 1.56, "asymmetry": 0.47, "isotope": "17O", "quadrupole_coupling_size_MHz": 0.968, "highest_NQR_line_MHz": 0.279}, "O5": {"Vzz_1e21_V_per_m2": -1.3, "asymmetry": 0.48, "isotope": "17O", "quadrupole_coupling_size_MHz": 0.807, "highest_NQR_line_MHz": 0.233}, "O6": {"Vzz_1e21_V_per_m2": -1.5, "asymmetry": 0.64, "isotope": "17O", "quadrupole_coupling_size_MHz": 0.929, "highest_NQR_line_MHz": 0.261}}}, "ground_state": {"method": "r²SCAN", "program": "dft", "energy_above_hull_meV_per_atom": 34, "magnetic_order": "none"}, "notes_on_the_results": {"notes": ["By Löwdin's projections, Al1's p orbital along the axis of Vzz holds 0.41 electrons, and the two across it 0.41 each on average; Al2's p orbital along the axis of Vzz holds 0.45 electrons, and the two across it 0.41 each on average; Al3's p orbital along the axis of Vzz holds 0.45 electrons, and the two across it 0.41 each on average. These counts move charge from anions to cations, so they compare only between sites with like neighbours, and to about 0.03 electron. In our tests an imbalance of under 0.2 electron followed the gradient poorly.", "Where the asymmetry is near 1, Vzz's sign and axis say little."]}, "run_times": {"this_property": ["r²SCAN single point with electric field gradients (24 atoms, 128 k-points): 28 s on 4 vCPUs (AMD EPYC).", "r²SCAN single point (24 atoms, 128 k-points): 43 s on 4 vCPUs (AMD EPYC).", "Together these used 4.7 vCPU-minutes."]}}